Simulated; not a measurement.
{"material": "BiScO₃/SrSnO₃ on BiScO₃(001)", "family": "junctions of perovskite oxides", "design": {"substrate": "BiScO3", "face": "001", "first": "BiScO3", "second": "SrSnO3"}, "junction": "BiScO₃/SrSnO₃ on BiScO₃(001)", "structure": "perovskite", "substrate": "BiScO₃", "face": "(001)", "method": {"program": "dft", "version": "0.2.0 for most permittivities and relaxations of superlattices", "settings": "PAW at 520 eV. Each layer is relaxed in r²SCAN as a strained bulk crystal. Its band edges are those of a dielectric-dependent hybrid, which is PBE0 with its share of exact exchange set once to the inverse of the layer's electronic permittivity in r²SCAN. r²SCAN adds the shifts from a finer k-mesh and from spin–orbit coupling. The potentials at the atoms of an r²SCAN superlattice line up the two layers, whose middles are held while the interfaces relax, and the barriers are the mean of its two interfaces'."}, "check_against_measurements": {"summary": "The barrier for holes was compared with five measured junctions (Schafranek et al., 2011; Treske et al., 2015; Baniecki et al., 2017; Kim et al., 2019; Hoffmann et al., 2026), which are too few for a verdict. Two of the five are photoemission values that their authors think 0.3 and 0.4 eV too small, and two more junctions were left out since laboratories disagree. Its mean error was 0.58 eV in a value, more than the measured values' mean size of 0.34 eV, and 0.43 eV in a change between two junctions, which beats predicting no change (0.73 eV) only through one of the five. Two barriers calculated as 1.1 eV were measured as 0.16 and 0.30 eV, and one calculated as −0.54 eV as 0.15 eV. HSE06, which hadn't been chosen beforehand, did better on the same five, with 0.37 eV in a value and 0.16 eV in a change. The barrier for electrons did worse than predicting no change, with a mean error of 1.2 eV on six junctions, whose values were derived from valence offsets and gaps, or from tunnelling fits that their authors call underestimates (Kim et al., 2017 and 2019; Cho et al., 2021). Alloys and the gaps are unchecked.", "properties": {"barrier for holes": {"bar": "missed, with too few cases, an error in a change of 0.43 eV, against a bar of 0.35 and 0.73 for predicting no change, and an error in a value of 0.58 eV, against a bar of 0.17", "least_change_taken_as_resolved": "0.75 eV"}}, "failed": {"barrier for electrons": "an error in a change of 0.83 eV, against a bar of 0.13 and 0.27 for predicting no change"}}, "warnings": "An alloy is one small ordered cell, the interfaces are undoped, and the atoms don't vibrate. Whether a layer could be grown, or would relax its strain, separate or take another structure, is untested. Each bulk layer keeps a centre of inversion, so a ferroelectric is calculated unpolarised. The superlattice's free planes can polarise. In five junctions with a titanate, barring their moves in the plane changed the r²SCAN line-up by up to 0.05 eV. Relaxed in the DFT code's r²SCAN, eleven alloys' lattice constants lay from 0.1% below to 0.8% above the interpolated ones, so an alloy's strains can be out by that much. Two B cations in equal amounts are in rock-salt order, whose gap may be far from a random alloy's. The layers share an AO plane at one interface and a BO₂ plane at the other, and the barriers are the mean of the two. Those planes leave no charge even where the cations' valences differ, so any electron gas is left out.", "definitions": "The barrier for electrons is the second layer's conduction edge less the first's, and that for holes is the first's valence edge less the second's. Of the four methods, the last is the result, and the only one that the check against measurements speaks of. The substrate only sets the lattice in the plane. Strain is positive under tension, against a lattice that in an alloy is interpolated linearly between calculated ones.", "barriers_from_the_first_layer_into_the_second_eV": {"r²SCAN": {"electrons": -1.198, "holes": 0.646}, "HSE06": {"electrons": -1.289, "holes": 1.02}, "dielectric-dependent hybrid": {"electrons": -1.056, "holes": 1.429}, "that hybrid with spin–orbit coupling": {"electrons": -0.528, "holes": 1.401}}, "calculated_alignment": "staggered (type II)", "layers": [{"material": "BiScO₃", "is_an_ordered_model_of_an_alloy": false, "strains_along_the_cell_vectors_in_the_plane_percent": [0.0, 0.0], "principal_strains_in_the_plane_percent": [0.0, 0.0], "strain_along_the_growth_percent": -0.16, "mean_bonds_A": {"Sc–O": 2.121}, "mean_B_O_B_angles_degrees": {"in the plane": 143.6, "across the plane": 142.8}, "electronic_permittivity_r2scan": 6.05, "share_of_exact_exchange": 0.165, "orbitals_of_the_edges_r2scan": {"valence": {"O 2p": 0.789, "Sc 4s": 0.006, "Sc 3d": 0.02, "Bi 6s": 0.156, "Bi 6p": 0.023}, "conduction": {"O 2s": 0.134, "O 2p": 0.118, "Sc 3s": 0.005, "Sc 4s": 0.014, "Sc 3d": 0.204, "Bi 6p": 0.523}}, "gap_eV": {"r²SCAN": 3.247, "HSE06": 3.88, "dielectric-dependent hybrid": 3.983, "that hybrid with spin–orbit coupling": 3.488}, "structure_before_relaxing_A": {"symbols": ["O", "O", "O", "O", "O", "O", "O", "O", "O", "O", "O", "O", "Sc", "Sc", "Sc", "Sc", "Bi", "Bi", "Bi", "Bi"], "cell": [[5.697, 0.0, 0.0], [0.0, 5.697, 0.0], [0.0, 0.0, 8.057]], "positions": [[1.281825, 1.566675, -0.201419], [4.130325, 1.281825, 0.201419], [1.566675, 4.415175, -0.201419], [4.415175, 4.130325, 0.201419], [0.284858, 0.0, 2.01425], [2.563642, 2.8485, 2.01425], [1.281825, 1.566675, 4.229919], [4.130325, 1.281825, 3.827081], [1.566675, 4.415175, 4.229919], [4.415175, 4.130325, 3.827081], [-0.284858, 0.0, 6.04275], [3.133358, 2.8485, 6.04275], [0.0, 0.0, 0.0], [2.8485, 2.8485, 0.0], [0.0, 0.0, 4.0285], [2.8485, 2.8485, 4.0285], [2.8485, 0.0, 2.01425], [0.0, 2.8485, 2.01425], [2.8485, 0.0, 6.04275], [0.0, 2.8485, 6.04275]]}, "structure_after_relaxing_A": {"symbols": ["O", "O", "O", "O", "O", "O", "O", "O", "O", "O", "O", "O", "Sc", "Sc", "Sc", "Sc", "Bi", "Bi", "Bi", "Bi"], "cell": [[5.697, 0.0, 0.0], [0.0, 5.697, 0.0], [0.0, 0.0, 8.04404]], "positions": [[1.068985, 1.7568, 7.595729], [3.917485, 1.0917, 0.448311], [1.779515, 4.6053, 7.595729], [4.628015, 3.9402, 0.448311], [0.65418, 0.176827, 2.01101], [2.19432, 3.025327, 2.01101], [1.068985, 1.7568, 4.470331], [3.917485, 1.0917, 3.573709], [1.779515, 4.6053, 4.470331], [4.628015, 3.9402, 3.573709], [5.04282, -0.176827, 6.03303], [3.50268, 2.671673, 6.03303], [0.0, -0.0, -0.0], [2.8485, 2.8485, -0.0], [0.0, -0.0, 4.02202], [2.8485, 2.8485, 4.02202], [2.891847, -0.20082, 2.01101], [-0.043347, 2.64768, 2.01101], [2.805153, 0.20082, 6.03303], [0.043347, 3.04932, 6.03303]]}}, {"material": "SrSnO₃", "is_an_ordered_model_of_an_alloy": false, "strains_along_the_cell_vectors_in_the_plane_percent": [-0.45, -0.45], "principal_strains_in_the_plane_percent": [-0.45, -0.45], "strain_along_the_growth_percent": 0.31, "mean_bonds_A": {"Sn–O": 2.057}, "mean_B_O_B_angles_degrees": {"in the plane": 157.8, "across the plane": 158.8}, "electronic_permittivity_r2scan": 3.97, "share_of_exact_exchange": 0.252, "orbitals_of_the_edges_r2scan": {"valence": {"O 2p": 0.992, "Sr 4p": 0.006}, "conduction": {"O 2s": 0.239, "O 2p": 0.204, "Sn 5s": 0.457, "Sr 4s": 0.008, "Sr 5s": 0.092}}, "gap_eV": {"r²SCAN": 2.694, "HSE06": 3.611, "dielectric-dependent hybrid": 4.356, "that hybrid with spin–orbit coupling": 4.361}, "structure_before_relaxing_A": {"symbols": ["O", "O", "O", "O", "O", "O", "O", "O", "O", "O", "O", "O", "Sn", "Sn", "Sn", "Sn", "Sr", "Sr", "Sr", "Sr"], "cell": [[5.697, 0.0, 0.0], [0.0, 5.697, 0.0], [0.0, 0.0, 8.116143]], "positions": [[1.281825, 1.566675, -0.202892], [4.130325, 1.281825, 0.202892], [1.566675, 4.415175, -0.202892], [4.415175, 4.130325, 0.202892], [0.284866, 0.0, 2.029036], [2.563634, 2.8485, 2.029036], [1.281825, 1.566675, 4.260964], [4.130325, 1.281825, 3.85518], [1.566675, 4.415175, 4.260964], [4.415175, 4.130325, 3.85518], [-0.284866, 0.0, 6.087108], [3.133366, 2.8485, 6.087108], [0.0, 0.0, 0.0], [2.8485, 2.8485, 0.0], [0.0, 0.0, 4.058072], [2.8485, 2.8485, 4.058072], [2.8485, 0.0, 2.029036], [0.0, 2.8485, 2.029036], [2.8485, 0.0, 6.087108], [0.0, 2.8485, 6.087108]]}, "structure_after_relaxing_A": {"symbols": ["O", "O", "O", "O", "O", "O", "O", "O", "O", "O", "O", "O", "Sn", "Sn", "Sn", "Sn", "Sr", "Sr", "Sr", "Sr"], "cell": [[5.697, 0.0, 0.0], [0.0, 5.697, 0.0], [0.0, 0.0, 8.11912]], "positions": [[1.226424, 1.620409, 7.838252], [4.074924, 1.228091, 0.280868], [1.622076, 4.468909, 7.838252], [4.470576, 4.076591, 0.280868], [0.372442, 0.072236, 2.02978], [2.476058, 2.920736, 2.02978], [1.226424, 1.620409, 4.340428], [4.074924, 1.228091, 3.778692], [1.622076, 4.468909, 4.340428], [4.470576, 4.076591, 3.778692], [5.324558, -0.072236, 6.08934], [3.220942, 2.776264, 6.08934], [0.0, -0.0, 0.0], [2.8485, 2.8485, 0.0], [0.0, -0.0, 4.05956], [2.8485, 2.8485, 4.05956], [2.879085, -0.152274, 2.02978], [-0.030585, 2.696226, 2.02978], [2.817915, 0.152274, 6.08934], [0.030585, 3.000774, 6.08934]]}}], "superlattice": {"thicknesses_A": {"BiScO₃": 22.1, "SrSnO₃": 26.4}, "atoms_held": [1, 3, 6, 8, 11, 14, 17, 20, 23, 26, 29, 31, 34, 36, 39, 42, 45, 48, 51, 53, 56, 59, 63, 66, 70, 73, 76, 79, 82, 85, 89, 92, 95, 98, 102, 105, 108, 111, 115, 118], "structure_before_relaxing_A": {"symbols": ["O", "O", "O", "O", "O", "O", "O", "O", "O", "O", "O", "O", "O", "O", "O", "O", "O", "O", "O", "O", "O", "O", "O", "O", "O", "O", "O", "O", "O", "O", "O", "O", "O", "Sc", "Sc", "Sc", "Sc", "Sc", "Sc", "Sc", "Sc", "Sc", "Sc", "Sc", "Bi", "Bi", "Bi", "Bi", "Bi", "Bi", "Bi", "Bi", "Bi", "Bi", "Bi", "O", "O", "O", "O", "O", "O", "O", "O", "O", "O", "O", "O", "O", "O", "O", "O", "O", "O", "O", "O", "O", "O", "O", "O", "O", "O", "O", "O", "O", "O", "O", "O", "O", "O", "O", "O", "O", "O", "O", "Sn", "Sn", "Sn", "Sn", "Sn", "Sn", "Sn", "Sn", "Sn", "Sn", "Sn", "Sn", "Sn", "Sr", "Sr", "Sr", "Sr", "Sr", "Sr", "Sr", "Sr", "Sr", "Sr", "Sr", "Sr", "Sr"], "cell": [[5.697, 0.0, 0.0], [0.0, 5.697, 0.0], [0.0, 0.0, 48.50825]], "positions": [[1.068985, 1.7568, 48.059939], [1.068985, 1.7568, 7.595729], [1.068985, 1.7568, 15.639769], [3.917485, 1.0917, 8.492351], [3.917485, 1.0917, 16.536391], [1.779515, 4.6053, 48.059939], [1.779515, 4.6053, 7.595729], [1.779515, 4.6053, 15.639769], [4.628015, 3.9402, 8.492351], [4.628015, 3.9402, 16.536391], [0.65418, 0.176827, 2.01101], [0.65418, 0.176827, 10.05505], [0.65418, 0.176827, 18.09909], [2.19432, 3.025327, 2.01101], [2.19432, 3.025327, 10.05505], [2.19432, 3.025327, 18.09909], [1.068985, 1.7568, 4.470331], [1.068985, 1.7568, 12.514371], [1.068985, 1.7568, 20.558411], [3.917485, 1.0917, 3.573709], [3.917485, 1.0917, 11.617749], [3.917485, 1.0917, 19.661789], [1.779515, 4.6053, 4.470331], [1.779515, 4.6053, 12.514371], [1.779515, 4.6053, 20.558411], [4.628015, 3.9402, 3.573709], [4.628015, 3.9402, 11.617749], [4.628015, 3.9402, 19.661789], [5.04282, 5.520173, 6.03303], [5.04282, 5.520173, 14.07707], [3.50268, 2.671673, 6.03303], [3.50268, 2.671673, 14.07707], [3.50268, 2.671673, 22.12111], [0.0, 0.0, 0.0], [0.0, 0.0, 8.04404], [0.0, 0.0, 16.08808], [2.8485, 2.8485, 8.04404], [2.8485, 2.8485, 16.08808], [0.0, 0.0, 4.02202], [0.0, 0.0, 12.06606], [0.0, 0.0, 20.1101], [2.8485, 2.8485, 4.02202], [2.8485, 2.8485, 12.06606], [2.8485, 2.8485, 20.1101], [2.891847, 5.49618, 2.01101], [2.891847, 5.49618, 10.05505], [2.891847, 5.49618, 18.09909], [5.653653, 2.64768, 2.01101], [5.653653, 2.64768, 10.05505], [5.653653, 2.64768, 18.09909], [2.805153, 0.20082, 6.03303], [2.805153, 0.20082, 14.07707], [0.043347, 3.04932, 6.03303], [0.043347, 3.04932, 14.07707], [0.043347, 3.04932, 22.12111], [1.226424, 1.620409, 23.870022], [1.226424, 1.620409, 31.989142], [1.226424, 1.620409, 40.108262], [4.074924, 1.228091, 24.431758], [4.074924, 1.228091, 32.550878], [4.074924, 1.228091, 40.669998], [4.074924, 1.228091, 0.280868], [1.622076, 4.468909, 23.870022], [1.622076, 4.468909, 31.989142], [1.622076, 4.468909, 40.108262], [4.470576, 4.076591, 24.431758], [4.470576, 4.076591, 32.550878], [4.470576, 4.076591, 40.669998], [4.470576, 4.076591, 0.280868], [0.372442, 0.072236, 26.18067], [0.372442, 0.072236, 34.29979], [0.372442, 0.072236, 42.41891], [2.476058, 2.920736, 26.18067], [2.476058, 2.920736, 34.29979], [2.476058, 2.920736, 42.41891], [1.226424, 1.620409, 28.491318], [1.226424, 1.620409, 36.610438], [1.226424, 1.620409, 44.729558], [4.074924, 1.228091, 27.929582], [4.074924, 1.228091, 36.048702], [4.074924, 1.228091, 44.167822], [1.622076, 4.468909, 28.491318], [1.622076, 4.468909, 36.610438], [1.622076, 4.468909, 44.729558], [4.470576, 4.076591, 27.929582], [4.470576, 4.076591, 36.048702], [4.470576, 4.076591, 44.167822], [5.324558, 5.624764, 22.12111], [5.324558, 5.624764, 30.24023], [5.324558, 5.624764, 38.35935], [5.324558, 5.624764, 46.47847], [3.220942, 2.776264, 30.24023], [3.220942, 2.776264, 38.35935], [3.220942, 2.776264, 46.47847], [-0.0, 0.0, 24.15089], [-0.0, 0.0, 32.27001], [-0.0, 0.0, 40.38913], [2.8485, 2.8485, 24.15089], [2.8485, 2.8485, 32.27001], [2.8485, 2.8485, 40.38913], [2.8485, 2.8485, 0.0], [-0.0, 0.0, 28.21045], [-0.0, 0.0, 36.32957], [-0.0, 0.0, 44.44869], [2.8485, 2.8485, 28.21045], [2.8485, 2.8485, 36.32957], [2.8485, 2.8485, 44.44869], [2.879085, 5.544726, 26.18067], [2.879085, 5.544726, 34.29979], [2.879085, 5.544726, 42.41891], [5.666415, 2.696226, 26.18067], [5.666415, 2.696226, 34.29979], [5.666415, 2.696226, 42.41891], [2.817915, 0.152274, 22.12111], [2.817915, 0.152274, 30.24023], [2.817915, 0.152274, 38.35935], [2.817915, 0.152274, 46.47847], [0.030585, 3.000774, 30.24023], [0.030585, 3.000774, 38.35935], [0.030585, 3.000774, 46.47847]]}, "structure_after_relaxing_A": {"symbols": ["O", "O", "O", "O", "O", "O", "O", "O", "O", "O", "O", "O", "O", "O", "O", "O", "O", "O", "O", "O", "O", "O", "O", "O", "O", "O", "O", "O", "O", "O", "O", "O", "O", "Sc", "Sc", "Sc", "Sc", "Sc", "Sc", "Sc", "Sc", "Sc", "Sc", "Sc", "Bi", "Bi", "Bi", "Bi", "Bi", "Bi", "Bi", "Bi", "Bi", "Bi", "Bi", "O", "O", "O", "O", "O", "O", "O", "O", "O", "O", "O", "O", "O", "O", "O", "O", "O", "O", "O", "O", "O", "O", "O", "O", "O", "O", "O", "O", "O", "O", "O", "O", "O", "O", "O", "O", "O", "O", "O", "Sn", "Sn", "Sn", "Sn", "Sn", "Sn", "Sn", "Sn", "Sn", "Sn", "Sn", "Sn", "Sn", "Sr", "Sr", "Sr", "Sr", "Sr", "Sr", "Sr", "Sr", "Sr", "Sr", "Sr", "Sr", "Sr"], "cell": [[5.697, 0.0, 0.0], [0.0, 5.697, 0.0], [0.0, 0.0, 48.50825]], "positions": [[1.135834, 1.733967, 48.229851], [1.068985, 1.7568, 7.595729], [1.05619, 1.7646, 15.645703], [3.917485, 1.0917, 8.492351], [3.903201, 1.084581, 16.541392], [1.739709, 4.564613, 48.239183], [1.779515, 4.6053, 7.595729], [1.770439, 4.606658, 15.635197], [4.628015, 3.9402, 8.492351], [4.623269, 3.949186, 16.557966], [0.617695, 0.207714, 2.039199], [0.65418, 0.176827, 10.05505], [0.645089, 0.227955, 18.082569], [2.243028, 3.011314, 2.022477], [2.19432, 3.025327, 10.05505], [2.209726, 2.978705, 18.080376], [1.073094, 1.763277, 4.459126], [1.068985, 1.7568, 12.514371], [1.062056, 1.750357, 20.484538], [3.939404, 1.106443, 3.551433], [3.917485, 1.0917, 11.617749], [3.893274, 1.058882, 19.682554], [1.796342, 4.614857, 4.448817], [1.779515, 4.6053, 12.514371], [1.645983, 4.502951, 20.485829], [4.636052, 3.931729, 3.591085], [4.628015, 3.9402, 11.617749], [4.664365, 3.869836, 19.856408], [5.038567, 5.527187, 6.038852], [5.04282, 5.520173, 14.07707], [3.508044, 2.669321, 6.038397], [3.50268, 2.671673, 14.07707], [3.386223, 2.756544, 22.143387], [0.047266, -0.000414, -0.034676], [0.0, 0.0, 8.04404], [-0.010723, -0.007489, 16.076394], [2.8485, 2.8485, 8.04404], [2.858804, 2.861284, 16.088407], [-0.016883, -0.010282, 4.02836], [0.0, 0.0, 12.06606], [0.022652, 0.017423, 20.113493], [2.879108, 2.851659, 4.036375], [2.8485, 2.8485, 12.06606], [2.797505, 2.851557, 20.110562], [2.848642, 5.504956, 1.989843], [2.891847, 5.49618, 10.05505], [2.882063, 5.537744, 18.10272], [5.657289, 2.594267, 1.98894], [5.653653, 2.64768, 10.05505], [5.696989, 2.618715, 18.12997], [2.799019, 0.197526, 6.033854], [2.805153, 0.20082, 14.07707], [0.049473, 3.042205, 6.020156], [0.043347, 3.04932, 14.07707], [-0.004191, 3.169864, 21.9504], [1.223794, 1.637972, 23.785856], [1.226424, 1.620409, 31.989142], [1.226174, 1.620263, 40.108667], [4.070825, 1.230324, 24.487457], [4.074924, 1.228091, 32.550878], [4.075925, 1.230435, 40.669628], [3.9472, 1.167288, 0.422006], [1.629936, 4.474235, 23.857847], [1.622076, 4.468909, 31.989142], [1.621097, 4.469934, 40.10721], [4.452341, 4.107165, 24.519537], [4.470576, 4.076591, 32.550878], [4.469079, 4.078719, 40.668464], [4.533333, 3.96875, 0.400134], [0.404464, 0.100507, 26.182049], [0.372442, 0.072236, 34.29979], [0.373692, 0.07244, 42.42195], [2.454668, 2.910579, 26.183459], [2.476058, 2.920736, 34.29979], [2.469766, 2.925037, 42.41438], [1.237095, 1.614846, 28.511353], [1.226424, 1.620409, 36.610438], [1.238188, 1.618966, 44.730688], [4.087236, 1.235825, 27.935465], [4.074924, 1.228091, 36.048702], [4.077848, 1.239569, 44.150643], [1.622288, 4.465573, 28.495087], [1.622076, 4.468909, 36.610438], [1.622545, 4.46387, 44.734346], [4.469223, 4.084945, 27.926163], [4.470576, 4.076591, 36.048702], [4.464427, 4.080151, 44.153188], [5.26698, 5.518162, 22.152702], [5.325085, 5.622168, 30.241418], [5.324558, 5.624764, 38.35935], [5.324003, 5.618806, 46.467859], [3.225075, 2.780427, 30.241522], [3.220942, 2.776264, 38.35935], [3.251887, 2.756851, 46.488834], [-0.00927, 0.013039, 24.163389], [0.0, 0.0, 32.27001], [-0.000325, 0.000501, 40.389109], [2.86708, 2.854312, 24.157199], [2.8485, 2.8485, 32.27001], [2.84763, 2.849602, 40.387362], [2.811201, 2.856799, -0.00208], [0.007803, 0.003022, 28.212319], [0.0, 0.0, 36.32957], [-0.005367, 0.004292, 44.452367], [2.849764, 2.846822, 28.211244], [2.8485, 2.8485, 36.32957], [2.852648, 2.852091, 44.44151], [2.892, 5.534584, 26.20453], [2.879085, 5.544726, 34.29979], [2.877504, 5.546512, 42.411474], [5.664762, 2.697827, 26.185584], [5.666415, 2.696226, 34.29979], [5.665489, 2.696697, 42.410627], [2.793673, 0.201969, 22.147509], [2.820508, 0.151908, 30.242772], [2.817915, 0.152274, 38.35935], [2.826829, 0.174219, 46.441727], [0.031484, 3.00166, 30.241808], [0.030585, 3.000774, 38.35935], [0.036377, 3.029387, 46.44046]]}}, "run_times": ["r²SCAN relaxation of a strained layer in the DFT code, 4 runs (20 atoms): 30 to 59 s each on 16 vCPUs (AMD EPYC, Intel Xeon).", "r²SCAN bands and permittivity of a strained layer in the DFT code, 2 runs (20 atoms): 56 to 113 s each on 16 vCPUs (AMD EPYC).", "r²SCAN, HSE06, dielectric-dependent hybrid and spin–orbit levels of a strained layer in the DFT code, 2 runs (20 atoms): 186 to 326 s each on 16 vCPUs (Intel Xeon).", "r²SCAN relaxation of the superlattice (120 atoms): 294 s on 16 vCPUs (Intel Xeon)."]}